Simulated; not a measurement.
{"formula": "ScZrTaO6", "space_group": "P4_2nm", "property": "relaxed structure and formation energy", "method": {"name": "r²SCAN", "program": "dft", "known_error": "On oxides and halides in our tests, it missed measured formation enthalpies by 0.07 eV per atom and volumes by 1% on average. Its competing phases and elements may have used any of our builds. Put on one zero, their energies agreed within 0.13 meV per atom in nine of ten, but about one magnetic run in fifty ended in another state."}, "notes": ["A learned potential took the relaxation's first steps, and DFT finished it. No distortion of lower symmetry was looked for, except any that an order of spins or orbitals brings, so the crystal may be unstable against one.", "The values with spin–orbit coupling rest on a further run, with no atom moved. All the others leave it out.", "The hull is built from a list of measured and predicted phases of these elements, in the same method. Most of those were relaxed by a learned potential and then loosely by DFT, which in a few left the potential's cell as it was.", "In our tests the cohesive energies of 22 transition metals missed by 0.4 eV per atom on average, and a compound carries its elements' errors in proportion.", "A label such as O1 counts that element's sites, in the structure's order.", "The formation energy is relative to hcp Sc (ferromagnetic in r²SCAN, unlike the real metal; the moments lower that metal by about 40 meV per Sc atom), ω-Zr (lower in r²SCAN than its usual form), bcc Ta and O₂ molecules.", "Our list of phases has no other structure of this formula, so none was compared.", "In a wide-gap oxide of Ti, V, Nb, Ta, Mo or W, the gap in r²SCAN is typically 0 to 15% below the measured edge of absorption, by our tests."], "structure": {"cell": {"a": 4.799, "c": 9.518}, "sites": [["Sc", "2a", 0, 0, 0], ["Zr", "2a", 0, 0, 0.333], ["Ta", "2a", 0, 0, 0.6671], ["O", "4c", 0.1907, 0.1907, 0.5089], ["O", "4c", 0.1918, 0.1918, 0.8252], ["O", "4c", 0.205, 0.205, 0.1688]], "relaxed_in": "r²SCAN", "before_relaxation": {"source": "a calculated one from the Alexandria database", "space_group": "P4_2nm", "cell": {"a": 4.853, "c": 9.587}, "sites": [["Sc", "2a", 0, 0, 0], ["Zr", "2a", 0, 0, 0.3329], ["Ta", "2a", 0, 0, 0.6672], ["O", "4c", 0.191, 0.191, 0.5095], ["O", "4c", 0.1912, 0.1912, 0.8254], ["O", "4c", 0.2052, 0.2052, 0.1686]]}}, "values": {"formation_energy_eV_per_atom": -3.531, "energy_above_hull_meV_per_atom": 37, "cohesive_energy_eV_per_atom": 7.39, "band_gap_eV": 3.83, "gap_is_direct": false, "least_direct_gap_eV": 3.93, "density_g_per_cm3": 6.26, "volume_Å3_per_atom": 12.18, "magnetic_order": "none", "formation_energy_with_spin_orbit_eV_per_atom": -3.53, "band_gap_with_spin_orbit_eV": 3.8, "least_direct_gap_with_spin_orbit_eV": 3.86, "dimensions_of_bonding": 3, "is_polar": true, "nearest_neighbours_Å": {"Ta–O": 1.99, "Zr–O": 2.09, "Sc–O": 2.1}, "neighbours": {"Sc": "6 O (2 at 2.10, 2 at 2.11 and 2 at 2.13 Å) [ScO₆ octahedron, angles 76 to 101°]", "Zr": "6 O (4 at 2.09 and 2 at 2.12 Å) [ZrO₆ octahedron, angles 75 to 101°]", "Ta": "6 O (4 at 1.99 and 2 at 2.00 Å) [TaO₆ octahedron, angles 81 to 98°]", "O1": "1 Ta at 1.99 Å, 1 Sc at 2.10 Å and 1 Zr at 2.12 Å", "O2": "1 Ta at 1.99 Å, 1 Zr at 2.09 Å and 1 Sc at 2.11 Å", "O3": "1 Ta at 2.00 Å, 1 Zr at 2.09 Å and 1 Sc at 2.13 Å"}, "shortest_distances_of_other_pairs_Å": {"Sc–Ta": 3.17, "Sc–Zr": 3.17, "Zr–Ta": 3.18}, "lowest_mixture_of_other_formulas": [{"formula": "ScTaO4", "space_group": "P2/c", "share_of_atoms": 0.667, "formation_energy_eV_per_atom": -3.481, "structure_is_from": "the Materials Project"}, {"formula": "ZrO2", "space_group": "P2_1/c", "share_of_atoms": 0.333, "formation_energy_eV_per_atom": -3.742, "structure_is_from": "the Materials Project"}], "energy_above_that_mixture_meV_per_atom": 37}, "notes_on_the_results": {"notes": ["Through its 6 O, Sc shares edges with 1 Zr and 1 Ta, and corners with 4 Zr and 4 Ta. Through its 6 O, Zr shares edges with 1 Sc and 1 Ta, and corners with 4 Sc and 4 Ta. Through its 6 O, Ta shares edges with 1 Sc and 1 Zr, and corners with 4 Sc and 4 Zr.", "No moments survive from a start with parallel spins.", "The band gap is indirect, from Γ to a point near k = (0.28, 0, 0). The least direct gap lies at Γ. Here k is in the reciprocal axes of the conventional cell."]}, "run_times": {"relaxation_and_ground_state": ["The learned potential PET-MAD, first guess at the structure, which DFT may not use (18 atoms): 14 s on 4 vCPUs (AMD EPYC).", "r²SCAN single point, 3 runs (18 atoms): from 9 s (32 k-points) to 22 s (75 k-points, spin-polarised) on 4 vCPUs (AMD EPYC), summing to 52 s.", "r²SCAN relaxation (18 atoms, 75 k-points, 5 steps): 26 s on 4 vCPUs (AMD EPYC).", "r²SCAN single point with band energies, 3 runs (18 atoms, 75 k-points): from 10 s (bands at 7 k-points) to 24 s (bands at 46 k-points) on 4 vCPUs (AMD EPYC), summing to 56 s.", "r²SCAN+SOC single point with band energies (18 atoms, 32 k-points, bands at 11 k-points): 15 s on 16 vCPUs (AMD EPYC).", "Together these used 14 vCPU-minutes."]}}